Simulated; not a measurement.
{"formula": "KBi2CuS4", "space_group": "Cmc2_1", "property": "point defect", "of": {"defect": "interstitial H"}, "method": {"name": "r²SCAN supercell at one k-point, searched from several starting structures in PBEsol, corrected for its size, and set against HSE06's band edges", "program": "VASP 6.6.1, with our DFT code for the band edges and the permittivity, and pydefect 0.10.1 for the correction", "known_error": "Hydrogen's levels were 0.07 eV from measured ones on average in eight semiconductors; formation energies were 0.5 eV off for Schottky and Frenkel pairs, nearly all in halides, and a like calculation of neutral oxygen vacancies was 0.8 eV off."}, "notes": ["H₂ is taken as no richer than at 1000 K and 1 bar, and all else is at 0 K. Steam and hydrogen's other gaseous compounds are counted only as solids at 0 K, so in a crystal that hydrogen reduces easily the true formation energy is higher.", "The remaining notes are on the crystal's structure and ground state.", "The ground state's two gaps alone don't show whether spin–orbit coupling has inverted the bands.", "r²SCAN puts Cu's and Ag's filled d levels too high, so such a compound's gap is typically 0.6 to 1.1 eV too narrow, and can close.", "With spin–orbit coupling a gap in r²SCAN is usually too narrow, unless the bands are inverted, so it needn't be nearer the real one than the gap without."], "caution": "Some of these results are doubtful; see the notes after them.", "structure": {"cell": {"a": 4.022, "b": 13.821, "c": 14.33}, "sites": [["K", "4a", 0, 0.1112, 0], ["Bi", "4a", 0, 0.3493, 0.2098], ["Bi", "4a", 0, 0.3817, 0.827], ["Cu", "4a", 0, 0.1486, 0.5262], ["S", "4a", 0, 0.0158, 0.78], ["S", "4a", 0, 0.2546, 0.373], ["S", "4a", 0, 0.2671, 0.6431], ["S", "4a", 0, 0.4289, 0.0065]], "relaxed_in": "r²SCAN", "starting_structure": "a measured one from the Crystallography Open Database"}, "values": {"host_band_gap_eV": 1.5, "stable_charges": [1, -1], "further_charges_may_be_stable": true, "transition_levels": [{"charges": "+1/-1", "above_valence_band_eV": 1.44, "below_conduction_band_eV": 0.06}], "formation_energy_with_fermi_level_at_valence_band_top_eV": {"+1": 0.13, "-1": 3.01}, "formation_energy_with_fermi_level_in_mid_gap_eV": 0.88, "growth_for_these_energies": {"favours_the_defect": "most", "chemical_potentials_from_elements_at_0_K_eV": {"H": -0.71}, "in_equilibrium_with": ["H₂ gas at 1000 K and 1 bar"]}}, "ground_state": {"method": "r²SCAN", "program": "our DFT code", "energy_above_hull_meV_per_atom": 1, "magnetic_order": "none"}, "notes_on_the_results": {"notes": ["Charges from +1 to −1 were calculated, in a supercell of 80 atoms whose images lie 12.2 Å apart. There, at one mean-value k-point, away from Γ, VASP relaxed twelve defect structures with PBEsol, and then, with r²SCAN, the best at each charge that the defect held. A relaxation stops, often at its first step in the second functional, once it is predicted to gain under 4 meV more in the first or 8 meV in the second, and that gain is counted. One that runs out of steps may have up to 50 meV left. The size correction (after Kumagai and Oba) uses a static permittivity of 30 to over 200 by axis.", "Aligned by the mean electrostatic potential, HSE06's valence-band top lies 0.61 eV below r²SCAN's, and its conduction-band bottom 0.01 eV above r²SCAN's, whose gap is 0.87 eV with the supercell's settings. These values leave out spin–orbit coupling, which narrows the ground state's gap by 0.58 eV. Unless it is said below, a deep level stays put while those edges move, so its depth changes by that edge's shift.", "The level (+1/−1) takes more than one electron at once, but there the charge 0 lies 0.06 eV higher by a hydrogen-like estimate, so near that a negative U isn't shown.", "At a charge of +1, it has 1 S at 1.35 Å. At a charge of −1, it has 1 Bi at 1.95 Å.", "The level (+1/−1) lies so near the conduction-band bottom that the charge −1 may not be stable. Only its likeliest places were calculated, so a lower one may have been missed. Only the nearest neighbours are listed, so longer bonds may be left out."]}, "run_times": {"this_property": ["Our DFT code, r²SCAN single point (16 atoms, 24 k-points): 19 s on 4 vCPUs (AMD EPYC).", "Our DFT code, HSE06 single point (16 atoms, 40 k-points): 87 s on 32 vCPUs (AMD EPYC).", "Our DFT code, r²SCAN single point with band energies (16 atoms, 54 k-points, bands at 4 k-points): 24 s on 4 vCPUs (AMD EPYC).", "Our DFT code, r²SCAN DFPT Γ-point phonons, permittivity and Born charges with their ground state (16 atoms, 80 k-points, 363-point k-mesh for the density and further k-points of its own for the field's response): 12 s on one H100 GPU.", "Our DFT code, r²SCAN DFPT Γ-point phonons with their ground state (16 atoms, 240 k-points): 2.5 min on 16 vCPUs (AMD EPYC).", "pydefect, finite-size charge corrections, 19 runs: 2 to 3 s each on 4 vCPUs (Intel Xeon), summing to 44 s.", "Its runs, timed or not, include those on the perfect crystal, and any on an element, but not those behind its hull of competing phases."]}}